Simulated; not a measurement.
{"formula": "Zr3C", "space_group": "Immm", "property": "orbital make-up of the electronic states", "method": {"name": "r²SCAN, with Löwdin's projections of the states", "program": "our DFT code", "known_error": "In our tests on 61 crystals, our DFT code and VASP agreed within 0.05 eV on a centre and 1 point on a share nine times in ten, but another choice of orbitals often changes a share by 10 to 60% of itself, and typically moves a centre by 0.1 eV, or by 0.3 for an early metal's d and 0.7 for a metal's p."}, "notes": ["Our DFT code projects the states on free atoms' orbitals, made orthogonal by Löwdin's method, and our own script averages over energy, so counts and shares are approximate.", "A shell's centre is the mean energy of the middle 80% of its filled states, over all its element's atoms, and its marks are the means around their 10% and 90% points. Its count includes its share of the bonds, so a formally empty shell has one too.", "Energies are from the Fermi level, and states are counted down to −17 eV. A shell may have gaps between its marks, so its centre is a mean and needn't be a level. Weight in a distant band can pull a mark far out, and the centre too.", "Densities of states are of both spins, and are converged to about 5%, except beside narrow peaks and in dips. Those at the Fermi level are averaged over about 0.1 eV, so beside a steep edge they take in its tail.", "The rest of the states lies in shells that aren't named, such as most elements' outer s, or in no orbital, as between the atoms. Most metals' empty p shells aren't projected on, so their neighbours' counts and shares take in part of that weight."], "values": {"filled_shells": {"Zr 4d": {"electrons_per_atom": 2.9, "centre_eV": -1.66, "lower_mark_eV": -5.1, "upper_mark_eV": -0.3}, "C 2p": {"electrons_per_atom": 3.3, "centre_eV": -3.17, "lower_mark_eV": -4.3, "upper_mark_eV": -1.5}}, "states_at_the_fermi_level_per_eV_per_atom": 0.79, "mean_states_per_eV_per_atom_in_ranges_from_the_fermi_level": {"−1.5 to 0 eV": 1.02, "−0.3 to 0 eV": 0.96, "0 to 0.3 eV": 0.7, "0 to 1.5 eV": 0.74}, "shares_at_the_fermi_level_percent": {"Zr 4d": 83, "C 2p": 5, "the rest": 12}, "states_at_the_fermi_level_per_eV_per_atom_of_its_element": {"Zr 4d": 0.88, "C 2p": 0.15}}, "structure": {"cell": {"a": 3.351, "b": 4.57, "c": 10.095}, "sites": [["Zr", "2a", 0, 0, 0], ["Zr", "4i", 0, 0, 0.3455], ["C", "2d", 0.5, 0, 0.5]], "relaxed_in": "r²SCAN", "starting_structure": "a calculated one from the Open Quantum Materials Database"}, "ground_state": {"method": "r²SCAN", "program": "our DFT code", "energy_above_hull_meV_per_atom": 95, "magnetic_order": "none"}, "notes_on_the_results": {"notes": ["Within 1.5 eV of the Fermi level the density of states, per eV and atom and averaged over about 0.1 eV, is highest (1.32) at −1.05 eV. It stays above half of that from −1.58 to +0.28 eV, which reaches beyond those 1.5 eV. Within 1.5 eV of the Fermi level it is lowest (0.54) at +0.55 eV."]}, "run_times": {"this_property": ["Our DFT code, r²SCAN single point with density of states (4 atoms, 11×11×11 k-mesh, 21×21×21 k-mesh for the density of states): 15 s on 16 vCPUs (AMD EPYC)."]}}